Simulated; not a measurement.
{"formula": "KCd4V3O12", "space_group": "Cc", "property": "band gap", "method": {"name": "HSE06, without phonons or spin–orbit coupling, but for the values that name the coupling", "program": "dft", "known_error": "In our tests on 25 oxides of early transition metals to which it gave 2 to 4 eV, HSE06 missed the measured gap, mostly an edge of absorption, by 0.4 eV on average, and was usually too wide."}, "notes": ["HSE06's band edges were sought on its k-mesh, at points where the ground state's bands lie at or near their edges, and where its own levels pointed to a narrower gap. So a place that symmetry doesn't fix is usually taken from those bands, and is only rough.", "Coordinates of k are in the reciprocal axes of the conventional cell."], "values": {"band_gap_eV": 3.97, "gap_type": "indirect", "valence_top_at": "near k = (0.34, 0, −0.51)", "conduction_bottom_at": "Γ", "least_direct_gap_eV": 4.09, "least_direct_gap_at": "Γ", "band_gap_with_spin_orbit_eV": 3.97}, "structure": {"cell": {"a": 12.958, "b": 13.515, "c": 7.068, "beta": 115.24}, "sites": [["K", "4a", 0.0006, 0.0335, -0.0001], ["Cd", "4a", 0.0035, 0.2655, 0.5068], ["Cd", "4a", 0.2229, 0.1611, 0.3956], ["Cd", "4a", 0.2795, 0.342, 0.0991], ["Cd", "4a", 0.4809, 0.006, 0.7883], ["V", "4a", 0.0011, 0.2972, 1.0001], ["V", "4a", 0.2378, 0.1085, 0.8866], ["V", "4a", 0.2672, 0.3881, 0.611], ["O", "4a", 0.0463, 0.2252, 0.2184], ["O", "4a", 0.0963, 0.3793, 0.9769], ["O", "4a", 0.1209, 0.3987, 0.5377], ["O", "4a", 0.1632, 0.1665, 0.6511], ["O", "4a", 0.1739, 0.0011, 0.3751], ["O", "4a", 0.2212, 0.1769, 0.0721], ["O", "4a", 0.2888, 0.321, 0.4272], ["O", "4a", 0.3297, 0.4992, 0.6266], ["O", "4a", 0.3411, 0.3285, 0.8475], ["O", "4a", 0.3862, 0.0908, 0.959], ["O", "4a", 0.4054, 0.1177, 0.5201], ["O", "4a", 0.4571, 0.2748, 0.2806]], "relaxed_in": "r²SCAN", "starting_structure": "a calculated one from the Materials Project"}, "ground_state": {"method": "r²SCAN", "program": "dft", "energy_above_hull_meV_per_atom": 0, "band_gap_eV": 2.89, "magnetic_order": "none"}, "notes_on_the_results": {"notes": ["Spin–orbit coupling doesn't change the gap in r²SCAN on this structure, and so is taken not to change HSE06's."]}, "run_times": {"this_property": ["HSE06 single point with band energies (40 atoms, 18 k-points, bands at 5 k-points): 63 s on 32 vCPUs (AMD EPYC).", "r²SCAN+SOC single point with band energies (40 atoms, 18 k-points, with a search for the band edges over many further k-points): 4.7 min on 16 vCPUs (AMD EPYC).", "Together these used 1.8 vCPU-hours.", "Of these, the runs added for a study of the band edges with spin–orbit coupling (methods run: r²SCAN+SOC) used 74 vCPU-minutes.", "A calculation may also rest on runs that weren't added for it."]}}